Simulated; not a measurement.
{"formula": "C2H9Ag2N2S3Sb", "space_group": "Pc", "property": "Pockels effect", "method": {"name": "r²SCAN perturbation theory for χ⁽²⁾, the Raman tensors and the Born charges, and r²SCAN+rVV10 finite displacements for the vibrations at Γ, in a clamped cell at 0 K and at low optical frequency", "program": "The DFT code, with our own scripts for combining those by Veithen, Gonze and Ghosez's formula", "known_error": "In our tests on ten bulk crystals with gaps over 1.5 eV in r²SCAN, a main entry was typically 16% from the measured one and 0.6 to 1.3 times it, but three or four times off against films of AlN and GaN, and other entries were rougher."}, "notes": ["r is in Voigt's notation, with x along a, y along b and z normal to both. Symmetry gives the entries that aren't listed, and all change sign in the inverted crystal.", "Each largest value is over all polarisations of the light and directions of the field. The field's sense, which isn't given, is the one that makes r positive, and its parts' signs follow that.", "A field E changes the refractive index n by −n³rE/2.", "The groups that contain hydrogen are held in one orientation here. In a real crystal such groups often turn or are disordered, which can average their share of the effect away.", "The electrons' and the ions' parts are given for the six largest entries only.", "The values leave out spin–orbit coupling.", "The remaining notes are on the crystal's structure and ground state.", "r²SCAN+rVV10 puts Cu's and Ag's filled d levels too high, so such a compound's gap is typically 0.6 to 1.1 eV too narrow, and can close."], "structure": {"cell": {"a": 6.103, "b": 11.89, "c": 7.395, "beta": 119.11}, "sites": [["Ag", "2a", 0, 0.1046, 0], ["Ag", "2a", 0.4094, 0.115, 0.91], ["Sb", "2a", 0.5943, 0.1062, 0.4942], ["C", "2a", 0.1471, 0.4829, 0.7966], ["C", "2a", 0.9059, 0.4496, 0.1853], ["N", "2a", 0.1093, 0.3721, 0.7015], ["N", "2a", 0.9395, 0.339, 0.2863], ["H", "2a", 0.0692, 0.2913, 0.2686], ["H", "2a", 0.2054, 0.478, 0.9621], ["H", "2a", 0.275, 0.3296, 0.7595], ["H", "2a", 0.2967, 0.4729, 0.2844], ["H", "2a", 0.7518, 0.4935, 0.191], ["H", "2a", 0.7739, 0.2944, 0.2274], ["H", "2a", 0.8529, 0.4362, 0.023], ["H", "2a", 0.9948, 0.3248, 0.7364], ["H", "2a", 1.0049, 0.3509, 0.4496], ["S", "2a", 0.0155, 0.1004, 0.5368], ["S", "2a", 0.3906, 0.2323, 0.1961], ["S", "2a", 0.6533, 0.2365, 0.7694]], "relaxed_in": "r²SCAN+rVV10", "starting_structure": "a measured one from the Crystallography Open Database"}, "values": {"largest_r_pm_per_V": 3.56, "largest_n3r_pm_per_V": 40.5, "largest_n3r_over_the_permittivity_along_the_field_pm_per_V": 4.42, "of_the_largest_r": {"light_polarised": "at θ = 51° from z and φ = 180° from x", "field": "at θ = 67° from z and φ = 180° from x", "electrons_part_pm_per_V": 1.25, "ions_part_pm_per_V": 2.31, "clamped_permittivity_along_the_field": 9.29, "vibrations_that_give_most": [{"frequency_cm-1": 308, "part_pm_per_V": 1.24, "kinetic_energy": "81% on S and 19% on Sb"}, {"frequency_cm-1": 181, "part_pm_per_V": 0.5, "kinetic_energy": "54% on S, 13% on C and 12% on H"}, {"frequency_cm-1": 223, "part_pm_per_V": 0.48, "kinetic_energy": "39% on N, 25% on H and 25% on S"}]}, "of_the_largest_n3r_over_the_permittivity": {"light_polarised": "at θ = 54° from z and φ = 0° from x", "field": "at θ = 50° from z and φ = 0° from x", "refractive_index": 2.32, "r_pm_per_V": 3.19, "electrons_part_pm_per_V": -0.38, "ions_part_pm_per_V": 3.57, "clamped_permittivity_along_the_field": 9.01, "vibrations_that_give_most": [{"frequency_cm-1": 308, "part_pm_per_V": 1.46, "kinetic_energy": "81% on S and 19% on Sb"}, {"frequency_cm-1": 154, "part_pm_per_V": 0.72, "kinetic_energy": "72% on S"}]}, "r_pm_per_V": {"r11": 3.16, "r31": 2.54, "r53": 1.67, "r62": -0.48, "r13": 0.39, "r51": -0.37, "r23": 0.23, "r21": 0.17, "r33": 0.06, "r42": 0.02}, "electrons_parts_pm_per_V": {"r11": -0.42, "r31": 0.85, "r53": 0.84, "r62": -0.07, "r13": -0.78, "r51": -0.73}, "ions_parts_pm_per_V": {"r11": 3.58, "r31": 1.69, "r53": 0.83, "r62": -0.41, "r13": 1.16, "r51": 0.36}, "refractive_indices_for_light_polarised": {"along b": 1.976, "at θ = 50° from z and φ = 180° from x": 2.249, "at θ = 40° from z and φ = 0° from x": 2.325}}, "ground_state": {"method": "r²SCAN+rVV10", "program": "dft", "energy_above_hull_meV_per_atom": 50, "magnetic_order": "none"}, "notes_on_the_results": {"notes": ["The electrons' response keeps r²SCAN's own gap, which is about 2.5 eV on its k-mesh, though a mesh can miss the band edges. The cell is clamped, as above its acoustic resonances, so the part that a piezoelectric strain adds is left out.", "The product n³r is largest for about the same light and field as r."]}, "run_times": {"this_property": ["r²SCAN DFPT Raman tensors and χ⁽²⁾ with their ground state (38 atoms, 24 k-points, 60-point k-mesh for the density and further k-points of its own for the field's response): 20 min on 16 vCPUs (Intel Xeon).", "r²SCAN+rVV10 finite-difference Γ-point phonons with their ground state (38 atoms, 40 k-points): 21 min on 16 vCPUs (Intel Xeon).", "r²SCAN DFPT permittivity and Born charges with their ground state (38 atoms, 40 k-points, further k-points of its own for the field's response): 1.8 min on 16 vCPUs (Intel Xeon).", "Together these used 11 vCPU-hours."]}}